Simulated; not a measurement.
{"formula": "SrIr2Zn2B", "space_group": "P4/mmm", "property": "plasma frequency and Fermi velocity", "method": {"name": "r²SCAN", "program": "The DFT code and BoltzTraP2 26.3.1", "known_error": "In our tests on 28 metals, its plasma frequencies missed the measured ones by 13% in the median and were mostly too high, most of all in the magnets Fe and FeSn, at 1.7 and 2.6 times the measured."}, "notes": ["BoltzTraP2 interpolated the bands from 189 irreducible k-points. The sums over the Fermi surface are at 300 K, without spin–orbit coupling. The plasma frequency is Drude's, unscreened. All electrons are taken to have one mean free path λ, which isn't calculated. Correlations that make electrons heavier are left out."], "values": {"plasma_frequency_eV": 3.96, "rms_fermi_velocity_1e5_m_per_s": 5.28, "resistivity_times_mean_free_path_1e-16_ohm_m2": 17.5, "lowest_plasma_frequency_eV": 3.61, "highest_plasma_frequency_eV": 4.13, "resistivity_times_mean_free_path_along_best_axis_1e-16_ohm_m2": 15.9, "resistivity_times_mean_free_path_along_worst_axis_1e-16_ohm_m2": 21.7}, "structure": {"cell": {"a": 4.147, "c": 5.783}, "sites": [["Sr", "1a", 0, 0, 0], ["Ir", "2e", 0, 0.5, 0.5], ["Zn", "2h", 0.5, 0.5, 0.2235], ["B", "1b", 0, 0, 0.5]], "relaxed_in": "r²SCAN", "starting_structure": "a calculated one from the Alexandria database"}, "ground_state": {"method": "r²SCAN", "program": "dft", "energy_above_hull_meV_per_atom": 10, "magnetic_order": "none"}, "notes_on_the_results": {"notes": ["The plasma frequency is 4.13 eV in the ab plane and 3.61 along c, with a root mean square of 3.96. On their own k-mesh, these sums have 0.36 states per eV and atom at the Fermi level.", "The resistivity times λ is 15.9 × 10⁻¹⁶ Ω m² in the ab plane and 21.7 along c, with a harmonic mean of 17.5."]}, "run_times": {"this_property": ["r²SCAN single point with band energies, 3 runs (6 atoms, 490 k-points): from 10 s (bands at 189 k-points) to 21 s (bands at 320 k-points) on 4 vCPUs (AMD EPYC), summing to 44 s.", "BoltzTraP2, band interpolation and Boltzmann transport, 2 runs (6 atoms, 2 bands): 4 s (84 irreducible k-points) and 4 s (189 irreducible k-points) on 4 vCPUs (AMD EPYC).", "Together these used 3.5 vCPU-minutes."]}}